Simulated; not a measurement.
{"film": "amorphous In–Ga–Zn oxide (In:Ga:Zn = 5:1:6)", "defect": "one added H", "method": "Plane-wave PAW DFT in VASP 6.6.1, with the potentials In_d, Ga_d_GW, Zn, O and H, at 450 eV, in a periodic amorphous cell of about 72 metal atoms, made self-consistent at the one k-point (¼, ¼, ¼). Each run begins with a rough one in PBEsol, which in a charged cell gives a BRMIX warning, as it starts from neutral atoms. Every run is a single point at a structure that r²SCAN relaxed in our DFT code, in a cell that a learned potential had quenched. A defect's structure is a minimum from a search about one site. It needn't be the lowest there, nor its charge the stable one. The cell has one defect for about 100 O, and a uniform background cancels any charge. Its O are matched to the perfect film's by the least movement, which also names any vacant site, and a distance from the defect is from the nearest of that site and its H. r²SCAN and LAK are meta-GGAs, and HSE06 is a screened hybrid. A shift is a core electron's binding energy, as XPS sees it, less its element's mean in the perfect cell. An initial-state shift has no hole, and is that of the depth of r²SCAN's 1s level, for the metals too. A shift with the hole comes from the cost in total energy of taking an electron from one atom's O 1s, In 3d, Ga 2p or Zn 2p shell and out of the cell, while the valence electrons relax, without spin, and the atoms and the other core electrons are held. That cost less the 1s level's depth is set against its mean over eight O, or two atoms of that metal, drawn at random from the perfect cell, and the difference is added to the initial-state shift. A defect's cell is aligned with the perfect one on the levels of the half of the atoms that lie furthest from the defect. The atoms described are any hydroxyl's O, the nearest metal to any H on metal and, where electrons are trapped, the nearby metal or pair of metals whose spheres gain most s electrons in r²SCAN. Beside an H, those must also match the metals that hold the electrons in our DFT code. If that leaves no O or no metal, the most changed one is added, which is that within 4 Å whose 1s level the defect moves most, up or down. In, Ga and Zn count as bonded to O within 2.65, 2.35 and 2.5 Å, and to H within 2.45, 2.2 and 2.25, and H to O within 1.3.", "film's_making": "The film is modelled by 7 cubic, periodic and stoichiometric cells of 162 atoms, with no surface and no hydrogen of their own. A learned potential cooled each from a melt, at 10 K/ps from 1,900 to 700 K, at no pressure. 1 more of this film's cells was dropped for beginning to crystallise. r²SCAN relaxed the cells to zero pressure, though a cube keeps a shear stress of about 1 GPa, and aged them: it put a vacancy (neutral, and +2) or a proton at each O, or a hydride beside each metal atom, relaxed, undid that and relaxed again, and kept any form that was over 0.04 eV lower with no O–O or metal–metal bond. A wider search can still find lower ones. A sputtered or ALD film isn't made so, and its structure may differ.", "known_errors": "An initial-state shift can have the wrong sign beside a defect: in our first 450 or so defects, r²SCAN's hole added 0.4 to 1.0 eV at a hydroxyl, and took 0.3 to 1.0 eV from a metal with trapped electrons, 0.2 ± 0.1 from a hydride's metal and 0.1 ± 0.2 from an O beside a vacancy. Beside a charged defect that was alone, with no free carriers, the shifts would be roughly 0.2 eV higher for each positive charge and lower for each negative one, which can be 100% of them, and that isn't added. The few drawn atoms leave the zero of the shifts with a hole unsure by about 0.04 eV, or 8% of a shift of 0.5 eV. In five defects' cells, a cutoff of 600 eV or four k-points moved r²SCAN's shifts by at most 0.01 eV, or 2% of their mean size. Between gases, such shifts were within about 5% of those of PySCF with all electrons, though each metal had only two or three gases. No larger cell was tried, and no second code has repeated a film.", "lab_check": "Against hydroxyls' measured O 1s shifts in eight crystalline hydroxides and oxyhydroxides, r²SCAN's were 14% (0.16 eV) off on average, mostly too small, which passes our bar of 25%. LAK's and HSE06's were 12% off. In amorphous InGaZnO₄, ZnGa₂O₄ and ZnAl₂O₄, seven separations of O 1s from a metal's line, less the same in that metal's own oxide, were 92% (0.23 eV) off in r²SCAN, which misses that bar, though the sources themselves scatter by 0.1 to 0.3 eV. The shifts of metal–metal bonds in GaSe and InSe had the right sign and were 33% too small, but are too few for a test. No shift at a vacancy or a hydride was checked.", "series": "XPS shifts: added H atoms in amorphous In–Ga–Zn oxide (In:Ga:Zn = 5:1:6)", "cell": {"name": "cell 7, site 121", "atoms_with_no_defect": "In30 Ga6 Zn36 O90", "side_Å": 12.73, "film's_density_g/cm³": 6.14}, "charge": "+1", "hydrogen_is": "a hydroxyl", "atoms_within_4_Å_of_the_defect_or_described_below,_by_their_numbers_in_this_cell,_xyz_in_Å": "H 162: 0.00 0.00 0.00; O 119: 0.28 0.51 -0.79; O 121: -0.34 -1.35 1.13; Ga 32: 0.74 -2.32 -0.04; In 13: -1.05 1.92 -1.48; Zn 57: 0.47 2.53 1.30; O 141: 2.20 1.66 0.93; O 120: -0.40 1.31 2.58; O 82: 0.82 -2.23 -1.87; In 4: 1.01 -0.47 -2.88; O 136: 2.58 -1.68 0.44; In 9: 0.14 -0.62 3.10; In 1: -2.36 -2.21 0.82; Zn 43: 3.05 -0.07 1.38; In 10: 2.53 2.11 -1.11; O 103: -0.52 0.86 -3.40; O 115: -0.68 3.50 0.08; O 75: -3.16 -0.42 1.59; O 113: -1.05 -3.44 -0.37; O 110: 2.77 0.52 -2.51; O 95: -3.12 -1.07 -1.91; Zn 56: -3.58 1.16 0.60; O 143: -3.13 1.84 -1.20; O 111: 0.98 3.06 -2.10", "atoms": [{"line": "O 1s of atom 119", "is": "a hydroxyl's O", "neighbours_(and_how_many_O_each_metal_has)": "In at 2.06 Å (6 O), In at 2.42 Å (5 O); H at 0.983 Å", "from_the_defect_Å": 0.98, "in_the_perfect_film": "Ga at 1.87 Å (4 O), In at 2.13 Å (6 O), In at 2.35 Å (6 O), In at 2.43 Å (5 O)", "moved_from_there_Å": 0.36, "initial-state_shift_in_r²SCAN_eV": 0.22, "of_which_the_change_from_the_perfect_film_eV": 0.15, "shift_with_the_hole_eV": {"r²SCAN": 0.91, "LAK": 1.07, "HSE06": 0.92}}, {"line": "Zn 2p of atom 56", "is": "the most changed metal within 4 Å", "neighbours": "O at 1.92, 1.97, 1.97 and 2.04 Å; nearest metal Zn at 2.67 Å", "from_the_defect_Å": 3.81, "in_the_perfect_film": "O at 1.94, 1.96, 1.99 and 1.99 Å; nearest metal Zn at 2.68 Å", "moved_from_there_Å": 0.13, "initial-state_shift_in_r²SCAN_eV": 0.01, "of_which_the_change_from_the_perfect_film_eV": 0.27, "shift_with_the_hole_eV": {"r²SCAN": 0.07, "LAK": 0.06, "HSE06": 0.07}}], "other_atoms_within_4_Å": {"columns": "the atom (and its neighbours), its distance from the defect in Å, its initial-state shift in r²SCAN, and the change in that from the perfect film, in eV", "rows": ["O 121 (In2Ga) 1.80 0.04 -0.03", "Ga 32 (5 O, was 4 O) 2.43 0.14 -0.07", "In 13 (6 O) 2.65 -0.21 -0.17", "Zn 57 (4 O) 2.88 0.00 -0.11", "O 141 (In2Zn2) 2.91 -0.14 -0.17", "O 120 (In2Zn) 2.92 0.28 -0.14", "O 82 (InGaZn, was In2GaZn) 3.03 -0.23 -0.43", "In 4 (5 O) 3.09 -0.02 -0.19", "O 136 (GaZn3) 3.11 0.41 -0.34", "In 9 (5 O) 3.16 0.31 -0.03", "In 1 (5 O) 3.33 0.10 0.11", "Zn 43 (4 O) 3.35 -0.10 -0.20", "In 10 (5 O, was 6 O) 3.47 -0.04 -0.19", "O 103 (In4) 3.55 0.16 -0.04", "O 115 (In2Zn2) 3.56 0.21 -0.03", "O 75 (In2Zn) 3.56 -0.19 0.06", "O 113 (In2GaZn, was In3Zn) 3.62 0.10 0.08", "O 110 (In3) 3.77 -0.07 0.03", "O 95 (InZn2) 3.81 -0.12 0.01", "O 143 (In2Zn2) 3.83 0.05 0.17", "O 111 (In3Zn) 3.84 -0.31 0.02"]}, "initial-state_shifts_in_r²SCAN_of_the_cell's_89_O_other_than_a_hydroxyl's": {"mean_change_from_the_perfect_film_of_the_13_within_4_Å_eV": -0.06, "greatest_eV": {"here": 0.66, "at_the_same_sites_in_the_perfect_film": 0.75}, "number_over_+0.8_eV": {"here": 0, "at_the_same_sites_in_the_perfect_film": 0}}, "rough_addition_to_the_shifts_beside_the_defect_if_it_were_alone,_with_no_background_or_free_carriers,_as_a_point_charge_in_the_film's_calculated_static_permittivity_eV": 0.19, "mean_seconds_for_one_hole_on_16_vCPUs,_with_the_last_two_starting_from_r²SCAN's_orbitals": {"the start in PBEsol": 192, "r²SCAN": 286, "LAK": 348, "HSE06": 1856}, "run_times": ["r²SCAN ground state, with core levels and field gradients, in VASP, 2 runs (162 to 163 atoms): 623 to 1,003 s each on 16 vCPUs (Intel Xeon).", "single points with a core hole in r²SCAN, then LAK, then HSE06, in VASP, 2 runs (163 atoms): 2,466 to 2,900 s each on 16 vCPUs (Intel Xeon).", "LAK ground state, with core levels and field gradients, in VASP (163 atoms): 705 s on 16 vCPUs (AMD EPYC).", "HSE06 ground state, with core levels and field gradients, in VASP (163 atoms): 3,176 s on 16 vCPUs (AMD EPYC)."]}